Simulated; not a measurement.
{"title": "H₂(g) + CH₃* → H* + CH₄(g), at a surface Ga atom on otherwise H-covered GaN(0001)", "sort": "exchange with a surface group", "process": "epitaxy on GaN from the vapour, or its doping, pretreatment or contamination", "equation": "H₂(g) + CH₃* → H* + CH₄(g)", "surface": "H-covered GaN(0001): the face that ends in Ga. Three top atoms in four bear H, except at the reacting site. The site is two neighbouring top atoms (Ga and Ga), of which the first bears CH₃ and the second H. The step takes place at the first of those two atoms. In the equation, * marks a group on the surface.", "molecules": ["hydrogen"], "series": [{"series": "exchange with a surface group, as the reaction changes (crystal: GaN; face: (0001); cover of the other sites: H; other atom's group: H; at a surface Ga atom, with one top atom in four uncovered)", "what_changes": "the reaction", "here": "H₂(g) + CH₃* → H* + CH₄(g)"}, {"series": "exchange with a surface group, as the crystal changes (reaction: H₂(g) + CH₃* → H* + CH₄(g); face: (0001); cover of the other sites: H; other atom's group: H)", "what_changes": "the crystal", "here": "GaN, at a surface Ga atom, with one top atom in four uncovered"}], "method": {"slab": "The slab has 8 atomic layers, and was built at the bulk's r²SCAN+rVV10 lattice constants. Its lowest two layers are held, as is the underside's ending of H on three dangling bonds in four and BF₃ on the fourth. The top's reconstruction and cover were chosen, and weren't tested against others. For this record DFT relaxed all but the 45 held atoms of the slab's 129 (Ga₄₈B₃CH₂₀N₄₈F₉), in a periodic cell of 11.01 by 11.01 Å at 120° (1.05 nm²) that is 27.5 Å high.", "dft": "Plane-wave PAW DFT in our DFT code, with a cutoff of 570 eV (around which the plane waves fade out), a 2×2 mesh of k-points shifted from Γ by 0.5 and 0.5 of a step, Gaussian smearing of 0.02 eV and a dipole correction. Each gas is one molecule in a box, at the same cutoff. Structures were converged on r²SCAN+rVV10's own forces, to 0.03 eV/Å unless a doubt says otherwise, by our optimiser, in which a learned potential only chooses the next point. Each energy is then a single point with a search for lower electronic states, magnetic ones included. The values in HSE06-D3(BJ), rev-vdW-DF2, RPBE and ωB97M-V are such single points on r²SCAN+rVV10's structures, and not those methods' own minima or saddles. RPBE has no dispersion term, so can put a state that dispersion binds, as it does a large adsorbed molecule, far too high.", "search": "Paths were searched with the potential PET-MAD (PET-MAD-S 1.6, learned from r²SCAN without spin), with D3(BJ) added. From 1 choice of reacting atoms it relaxed 98 poses with the bonds half made, tried to climb from 4 of them to saddles, and drove the bonds from 10 other starts, and found 14 paths, repeats included. One of the lowest paths was then tried in DFT. Each saddle has a negative curvature in DFT, and was followed down on both sides. A lower path, or another reaction altogether, may exist. Any barrier between the gas and the path's start wasn't searched for in DFT.", "zero_point_terms": "They are harmonic, from the vibrations of 10 atoms at and around the reacting bonds, with all the others held. Each is for r²SCAN+rVV10's own states, and needn't suit a method whose value is between others.", "warnings": "The optimiser's points go through the program's interface for dynamics, which can warn of a trajectory's energy whenever the search jumps to an unrelated structure. A real change of electronic state at a given structure shows against its single point, and is then listed as a doubt."}, "known_errors": ["This sort of step hasn't been checked against measurements. Where 17 of our saddles' energies from the gas were set against experiments, mostly for small molecules on silicon and metals, r²SCAN+rVV10 was off by 0.38 eV on average (70% of their mean size), and too low in 16. On the same structures the error was 0.30 eV (55%) in rev-vdW-DF2, 0.28 eV (51%) in RPBE.", "In 94 random steps of this kind, a second search with two to four times the tries found a path more than 0.1 eV lower, or one with no barrier, in 6, where barriers averaged 1.0 eV. Six slower ones hadn't ended, and neither search can find a mechanism that wasn't among its routes.", "On our structures, mostly of non-metals, VASP's single points repeated 133 of r²SCAN+rVV10's barriers to 0.008 eV on average (1% of their mean size), and 159 reaction energies to 0.012 eV (1%). A finer k-mesh moved such values by under 0.01 eV on average (under 1%), and by 0.17 eV at most.", "Energies are electronic ones, extrapolated to no smearing, with no zero-point, thermal or entropy terms and no spin–orbit coupling. They hold for this slab and coverage, and the slab's size wasn't varied for this case."], "reacting_bonds": {"site_and_mechanism": "the molecule's H atom bonds to the surface group's C atom, and the rest of the molecule stays on the surface", "bonds_to_form": ["H131–C126"], "bonds_to_break": ["H130–H131", "Ga6–C126"], "pairs_that_the_search_drew_together": ["H130–Ga6"]}, "outcome": "One saddle was found on the path.", "values": [{"quantity": "barrier", "definition": "The energy of the saddle less that of the path's start.", "eV": {"r²SCAN+rVV10": 0.87, "HSE06-D3(BJ)": 0.91, "rev-vdW-DF2": 0.9, "RPBE": 0.99, "ωB97M-V": 1.14}, "agreement": "The slab's 4 methods with dispersion span 0.27 eV, or 31% of r²SCAN+rVV10's value.", "zero_point_term_to_add_eV": {"r²SCAN+rVV10": 0.0}}, {"quantity": "saddle's energy from the gas", "definition": "The energy of the saddle less that of the reactants apart. It's negative where the saddle lies below the gas's level.", "eV": {"r²SCAN+rVV10": 0.63, "HSE06-D3(BJ)": 0.67, "rev-vdW-DF2": 0.73, "RPBE": 1.05, "ωB97M-V": 0.87}, "agreement": "The slab's 4 methods with dispersion agree on the sign, and span 0.24 eV, or 38% of r²SCAN+rVV10's value. RPBE, without dispersion, has the same sign as r²SCAN+rVV10.", "zero_point_term_to_add_eV": {"r²SCAN+rVV10": 0.09}}, {"quantity": "reverse barrier", "definition": "The energy of the saddle less that of the path's end.", "eV": {"r²SCAN+rVV10": 1.13, "HSE06-D3(BJ)": 1.17, "rev-vdW-DF2": 1.13, "RPBE": 1.25, "ωB97M-V": 1.4}, "agreement": "The slab's 4 methods with dispersion span 0.27 eV, or 24% of r²SCAN+rVV10's value.", "zero_point_term_to_add_eV": {"r²SCAN+rVV10": -0.11}}, {"quantity": "largest rise", "definition": "Each method's own largest rise from one state to a later one, between the reactants and the products, among the states that it calculated. In r²SCAN+rVV10 it's from the path's start to the saddle.", "eV": {"r²SCAN+rVV10": 0.87, "HSE06-D3(BJ)": 0.91, "rev-vdW-DF2": 0.9, "RPBE": 1.05, "ωB97M-V": 1.14}, "agreement": "The slab's 4 methods with dispersion span 0.27 eV, or 31% of r²SCAN+rVV10's value.", "zero_point_term_to_add_eV": {"r²SCAN+rVV10": 0.0}}, {"quantity": "adsorption energy", "definition": "The energy of the path's start less that of the reactants apart. It's negative where the gas binds, before it reacts. Only places near the reacting sites were searched.", "eV": {"r²SCAN+rVV10": -0.24, "HSE06-D3(BJ)": -0.24, "rev-vdW-DF2": -0.17, "RPBE": 0.06, "ωB97M-V": -0.26}, "agreement": "The slab's 4 methods with dispersion agree on the sign, and span 0.09 eV, or 38% of r²SCAN+rVV10's value. RPBE, without dispersion, has the opposite sign to r²SCAN+rVV10.", "zero_point_term_to_add_eV": {"r²SCAN+rVV10": 0.09}}, {"quantity": "reaction energy", "definition": "The energy of the products apart less that of the reactants apart. It's negative where the step releases energy. The surface after was relaxed from this path's end, and may not be in its lowest form.", "eV": {"r²SCAN+rVV10": -0.16, "HSE06-D3(BJ)": -0.14, "rev-vdW-DF2": -0.14, "RPBE": -0.39, "ωB97M-V": -0.14}, "agreement": "The slab's 4 methods with dispersion agree on the sign, and span 0.02 eV, or 12% of r²SCAN+rVV10's value. RPBE, without dispersion, has the same sign as r²SCAN+rVV10.", "zero_point_term_to_add_eV": {"r²SCAN+rVV10": 0.16}}, {"quantity": "reaction energy to the lowest product found", "definition": "The same equation's energy, to the lowest product of a separate search over sites and conformers, which a learned potential proposed and DFT relaxed. No path to that product was calculated. This case's series take this value. In it Ga6 is bonded to H130, N17, N16 and N20; H130 is bonded to Ga6.", "eV": {"r²SCAN+rVV10": -0.3, "HSE06-D3(BJ)": -0.28, "rev-vdW-DF2": -0.28, "RPBE": -0.54, "ωB97M-V": -0.28}, "agreement": "The slab's 4 methods with dispersion agree on the sign, and span 0.02 eV, or 7% of r²SCAN+rVV10's value. RPBE, without dispersion, has the same sign as r²SCAN+rVV10."}, {"quantity": "reaction energy before anything leaves", "definition": "The energy of the path's end less that of the reactants apart.", "eV": {"r²SCAN+rVV10": -0.51, "HSE06-D3(BJ)": -0.5, "rev-vdW-DF2": -0.4, "RPBE": -0.21, "ωB97M-V": -0.52}, "agreement": "The slab's 4 methods with dispersion agree on the sign, and span 0.12 eV, or 24% of r²SCAN+rVV10's value. RPBE, without dispersion, has the same sign as r²SCAN+rVV10.", "zero_point_term_to_add_eV": {"r²SCAN+rVV10": 0.2}}, {"quantity": "desorption energy of what leaves", "definition": "The energy of the products apart less that of the path's end. It includes the surface's relaxation afterwards, and no barrier to it was searched for.", "eV": {"r²SCAN+rVV10": 0.35, "HSE06-D3(BJ)": 0.36, "rev-vdW-DF2": 0.25, "RPBE": -0.19, "ωB97M-V": 0.39}, "agreement": "The slab's 4 methods with dispersion agree on the sign, and span 0.14 eV, or 40% of r²SCAN+rVV10's value. RPBE, without dispersion, has the opposite sign to r²SCAN+rVV10.", "zero_point_term_to_add_eV": {"r²SCAN+rVV10": -0.04}}], "rate_constants": {"about": "log₁₀ of rates in s⁻¹ over one saddle at one site, by harmonic transition-state theory. Each takes its method's energies, and r²SCAN+rVV10's quantum vibrations of the atoms that the zero-point terms cover, with those under 50 cm⁻¹ raised to that. The spread is that of the methods with dispersion. It isn't the whole error, since tunnelling, other paths, anharmonic motion and the other atoms' entropy are left out. None is given where a barrier is too low for the theory, or from a molecule that the method binds by under 3kT. They haven't been checked against measurements, and aren't rates of growth or etching.", "tables": [{"of": "From the gas over the saddle. It's for a free site and an ideal gas at 1 Torr, and holds while adsorbed molecules mostly desorb again. None is given where they would mostly fill the site.", "rates": [{"celsius": 700, "log10_per_second": {"r²SCAN+rVV10": -0.5, "HSE06-D3(BJ)": -0.7, "rev-vdW-DF2": -1.0, "RPBE": -2.6, "ωB97M-V": -1.8}, "spread_in_decades": 1.3}, {"celsius": 900, "log10_per_second": {"r²SCAN+rVV10": 0.1, "HSE06-D3(BJ)": -0.1, "rev-vdW-DF2": -0.3, "RPBE": -1.7, "ωB97M-V": -0.9}, "spread_in_decades": 1.0}, {"celsius": 1100, "log10_per_second": {"r²SCAN+rVV10": 0.6, "HSE06-D3(BJ)": 0.4, "rev-vdW-DF2": 0.2, "RPBE": -1.0, "ωB97M-V": -0.3}, "spread_in_decades": 0.9}]}, {"of": "Backwards from the path's end over the saddle. The molecule can desorb instead, so this doesn't rank gases by how readily they react.", "rates": [{"celsius": 700, "log10_per_second": {"r²SCAN+rVV10": 5.9, "HSE06-D3(BJ)": 5.7, "rev-vdW-DF2": null, "RPBE": null, "ωB97M-V": 4.6}}, {"celsius": 900, "log10_per_second": {"r²SCAN+rVV10": 6.8, "HSE06-D3(BJ)": 6.7, "rev-vdW-DF2": null, "RPBE": null, "ωB97M-V": 5.7}}]}]}, "states": {"about": "All of these are r²SCAN+rVV10's, unless a key names another method. An atom's number is its place in the cell, and a bonded neighbour is any atom within about 1.3 times the sum of the covalent radii, which at a saddle can be a mere contact. Energies count from the surface before the step, with any arriving gas far away. An imaginary wavenumber is from DFT's curvature along a direction that the optimiser's model gave, so its size is a lower limit. Stiff vibrations are the harmonic ones above 1300 cm⁻¹, of the atoms around the reacting bonds alone. A slab's gap and edges are those of the whole thin slab at its k-points, surface states and underside included, so they aren't the material's own. Those points omit Γ, so they can overstate even the slab's gap, and serve only to compare states. Where a molecule has no bound empty level, its LUMO is a state of its box. The dipole is the whole cell's, and is positive where its positive end is on top.", "in_order": [{"state": "the surface before the step", "is": "a minimum", "lengths_Å": {"Ga6–C126": 1.96}, "stiff_vibrations_per_cm": [1442, 1449, 3036, 3105, 3134], "bonded_neighbours_Å": {"Ga6": "C126 1.96, N17 1.97, N20 2.00, N16 2.00", "C126": "H129 1.09, H128 1.09, H127 1.09, Ga6 1.96"}, "bader_charges_e": {"Ga6": 1.54, "C126": -0.42}, "gap_eV": {"r²SCAN+rVV10": 3.23, "HSE06-D3(BJ)": 4.13}, "band_edges_from_the_vacuum_eV": {"r²SCAN+rVV10": {"highest_filled": -7.01, "lowest_empty": -3.78}, "HSE06-D3(BJ)": {"highest_filled": -7.55, "lowest_empty": -3.42}}, "dipole_e_Å": 0.71}, {"state": "the arriving gas", "is": "a molecule of H₂", "lengths_Å": {"H130–H131": 0.74}, "stiff_vibrations_per_cm": [4431], "bonded_neighbours_Å": {"H130": "H131 0.74", "H131": "H130 0.74"}, "bader_charges_e": {"H130": 0.0, "H131": 0.0}, "homo_lumo_gap_eV": {"r²SCAN+rVV10": 10.91, "HSE06-D3(BJ)": 11.49}}, {"state": "the path's start", "is": "a minimum", "energy_eV": -0.24, "lengths_Å": {"H131–C126": 3.0, "H130–H131": 0.76, "Ga6–C126": 1.96, "H130–Ga6": 4.08}, "stiff_vibrations_per_cm": [1446, 1453, 3029, 3100, 3126, 4219], "bonded_neighbours_Å": {"Ga6": "C126 1.96, N17 1.97, N20 1.99, N16 1.99", "C126": "H129 1.09, H128 1.09, H127 1.09, Ga6 1.96", "H130": "H131 0.76", "H131": "H130 0.76"}, "bader_charges_e": {"Ga6": 1.54, "C126": -0.42, "H130": 0.02, "H131": 0.0, "sum over the atoms from the gas": 0.02}, "gap_eV": {"r²SCAN+rVV10": 3.27, "HSE06-D3(BJ)": 4.16}, "dipole_e_Å": 0.8}, {"state": "the saddle", "is": "a saddle", "energy_eV": 0.63, "lengths_Å": {"H131–C126": 1.47, "H130–H131": 0.99, "Ga6–C126": 2.12, "H130–Ga6": 2.96}, "angles_deg": {"H130–H131–C126": 163, "Ga6–C126–H131": 74}, "imaginary_wavenumber_per_cm": 950, "stiff_vibrations_per_cm": [1310, 1428, 1465, 1501, 1550, 2945, 3075, 3149], "bonded_neighbours_Å": {"Ga6": "N16 1.93, N17 1.93, N20 1.96, C126 2.12", "C126": "H128 1.09, H129 1.09, H127 1.10, Ga6 2.12", "H130": "H131 0.99, Ga1 1.74", "H131": "H130 0.99"}, "bader_charges_e": {"Ga6": 1.61, "C126": -0.48, "H130": -0.34, "H131": 0.27}, "gap_eV": {"r²SCAN+rVV10": 3.28, "HSE06-D3(BJ)": 4.17}, "dipole_e_Å": 0.9, "other_bonds_since_the_reactants": "Ga1–H130 formed"}, {"state": "the path's end", "is": "a minimum", "energy_eV": -0.51, "lengths_Å": {"H131–C126": 1.1, "H130–H131": 2.31, "Ga6–C126": 2.8, "H130–Ga6": 3.67}, "bonded_neighbours_Å": {"Ga6": "N16 1.87, N17 1.88, N20 1.90", "C126": "H128 1.09, H129 1.09, H127 1.09, H131 1.10", "H130": "Ga1 1.55", "H131": "C126 1.10"}, "bader_charges_e": {"Ga6": 1.62, "C126": -0.04, "H130": -0.38, "H131": -0.01}, "gap_eV": {"r²SCAN+rVV10": 3.25, "HSE06-D3(BJ)": 4.14}, "dipole_e_Å": 0.84, "other_bonds_since_the_reactants": "Ga1–H130 formed"}, {"state": "the surface after the step", "is": "a minimum", "lengths_Å": {"H130–Ga6": 3.7}, "stiff_vibrations_per_cm": [1979], "bonded_neighbours_Å": {"Ga6": "N16 1.86, N17 1.87, N20 1.89", "H130": "Ga1 1.55"}, "bader_charges_e": {"Ga6": 1.6, "H130": -0.37}, "gap_eV": {"r²SCAN+rVV10": 3.2, "HSE06-D3(BJ)": 4.09}, "band_edges_from_the_vacuum_eV": {"r²SCAN+rVV10": {"highest_filled": -7.13, "lowest_empty": -3.93}, "HSE06-D3(BJ)": {"highest_filled": -7.65, "lowest_empty": -3.56}}, "dipole_e_Å": 0.63, "other_bonds_since_the_reactants": "Ga1–H130 formed"}, {"state": "the leaving gas", "is": "a molecule of CH₄", "lengths_Å": {"H131–C126": 1.09}, "bonded_neighbours_Å": {"C126": "H131 1.09, H127 1.09, H128 1.09, H129 1.09", "H131": "C126 1.09"}, "bader_charges_e": {"C126": 0.02, "H131": -0.01}, "homo_lumo_gap_eV": {"r²SCAN+rVV10": 9.74, "HSE06-D3(BJ)": 10.18}}]}, "structures": {"about": "Positions in Å of the reacting groups and the atoms that hold them, with the vacuum along +z. The slab is periodic in its plane, so two bonded atoms may be printed a cell apart. The minima and saddles are r²SCAN+rVV10's.", "the path's start": "Ga1 3.67 0.00 16.10; Ga6 3.65 3.19 16.55; N16 4.59 1.61 15.78; N17 1.83 3.17 15.77; N20 4.60 4.75 15.76; C126 3.67 3.28 18.51; H127 3.64 4.33 18.83; H128 2.80 2.78 18.94; H129 4.58 2.84 18.92; H130 3.67 -0.47 18.36; H131 3.70 0.28 18.39", "the saddle": "Ga1 3.67 0.04 16.31; Ga6 3.66 3.11 16.40; N16 4.62 1.60 15.70; N17 1.83 3.17 15.77; N20 4.59 4.73 15.80; C126 3.64 2.96 18.52; H127 3.68 4.06 18.44; H128 2.72 2.77 19.07; H129 4.52 2.71 19.10; H130 3.60 0.59 17.95; H131 3.61 1.58 18.00", "the path's end": "Ga1 3.66 -0.03 16.51; Ga6 3.66 3.15 16.13; N16 4.60 1.57 15.76; N17 1.82 3.18 15.77; N20 4.60 4.77 15.77; C126 3.63 3.25 18.93; H127 3.76 4.16 18.34; H128 2.65 3.28 19.40; H129 4.44 3.22 19.66; H130 3.68 0.03 18.06; H131 3.70 2.32 18.35"}, "run_times": ["relaxations with the learned potential PET-MAD and D3(BJ) (129 atoms): 22 s on 8 vCPUs (Intel Xeon).", "search for the step's paths with the learned potential PET-MAD and D3(BJ), 2 runs (131 atoms): 893 to 916 s each on 16 vCPUs (AMD EPYC).", "r²SCAN+rVV10 relaxation in our DFT code, with the learned potential PET-MAD choosing the steps, 5 runs (126 to 131 atoms): 105 to 162 s each on 16 vCPUs (AMD EPYC, Intel Xeon).", "r²SCAN+rVV10 single point in our DFT code, with a search for lower electronic states, 8 runs (126 to 131 atoms): 161 to 626 s each on 16 vCPUs (AMD EPYC, Intel Xeon).", "r²SCAN+rVV10 relaxation of a molecule in our DFT code, with the learned potential PET-MAD choosing the steps, 2 runs (2 to 5 atoms): 30 to 31 s each on 8 vCPUs (AMD EPYC).", "r²SCAN+rVV10 single point of a molecule in our DFT code, with a search for lower electronic states, 2 runs (2 to 5 atoms): 25 to 32 s each on 8 vCPUs (AMD EPYC).", "r²SCAN+rVV10 search for saddles and their ends in our DFT code, with the learned potential PET-MAD choosing the steps (131 atoms): 706 s on 16 vCPUs (AMD EPYC).", "search for the lowest product with the learned potential PET-MAD and D3(BJ), 2 runs (131 atoms): 117 to 176 s each on 16 vCPUs (AMD EPYC, Intel Xeon).", "rev-vdW-DF2 single point in our DFT code, with a search for lower electronic states, 2 runs (126 to 129 atoms): 120 to 123 s each on 16 vCPUs (AMD EPYC).", "RPBE single point in our DFT code, with a search for lower electronic states, 2 runs (126 to 129 atoms): 139 to 156 s each on 16 vCPUs (AMD EPYC).", "HSE06-D3(BJ) single point in our DFT code, with a search for lower electronic states (126 atoms): 25 s on one H100.", "ωB97M-V single point in our DFT code, with a search for lower electronic states (126 atoms): 66 s on one H100.", "rev-vdW-DF2 single point of a molecule in our DFT code, with a search for lower electronic states, 2 runs (2 to 5 atoms): 13 to 22 s each on 8 vCPUs (AMD EPYC, Intel Xeon).", "RPBE single point of a molecule in our DFT code, with a search for lower electronic states, 2 runs (2 to 5 atoms): 9 to 13 s each on 8 vCPUs (AMD EPYC, Intel Xeon).", "HSE06-D3(BJ) single point of a molecule in our DFT code, with a search for lower electronic states, 2 runs (2 to 5 atoms): 13 to 23 s each on 8 vCPUs (AMD EPYC).", "ωB97M-V single point of a molecule in our DFT code, with a search for lower electronic states, 2 runs (2 to 5 atoms): 48 to 52 s each on 8 vCPUs (AMD EPYC).", "HSE06-D3(BJ) single point in our DFT code, with a search for lower electronic states (129 atoms): 26 s on one H200.", "ωB97M-V single point in our DFT code, with a search for lower electronic states (129 atoms): 73 s on one H200.", "rev-vdW-DF2 single points on 4 structures in our DFT code, with a search for lower electronic states (131 atoms): 554 s on 16 vCPUs (AMD EPYC).", "RPBE single points on 4 structures in our DFT code, with a search for lower electronic states (131 atoms): 499 s on 16 vCPUs (AMD EPYC).", "HSE06-D3(BJ) single points on 4 structures in our DFT code, with a search for lower electronic states (131 atoms): 109 s on one H200.", "ωB97M-V single points on 4 structures in our DFT code, with a search for lower electronic states (131 atoms): 252 s on one H200.", "r²SCAN+rVV10 force constants by finite differences in our DFT code, 5 runs (126 to 131 atoms): 927 to 1,445 s each on 16 vCPUs (AMD EPYC).", "r²SCAN+rVV10 force constants by finite differences in our DFT code, 2 runs (2 to 5 atoms): 34 to 84 s each on 8 vCPUs (AMD EPYC)."]}